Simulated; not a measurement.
{"formula": "CaZrO3", "space_group": "Pnma", "property": "point defect", "of": {"defect": "interstitial H"}, "method": {"name": "HSE06 supercell at one k-point, with the atoms relaxed from where r²SCAN left them after a search in PBEsol, and corrected for its size, with r²SCAN's changes of energy in a larger supercell of 200 atoms", "program": "VASP 6.6.1, with our DFT code for the band gap and the permittivities, and pydefect 0.10.1 for the correction", "known_error": "Hydrogen's levels were 0.09 eV from measured ones on average in eight semiconductors, though in wide gaps it came out deep where a shallow state is also seen; those tests had no larger supercell and no relaxation in the hybrid."}, "notes": ["Charges from +1 to −1 were calculated, in a supercell of 80 atoms whose images lie 11.2 Å apart. There, at one mean-value k-point, away from Γ, VASP relaxed 20 defect structures with PBEsol, and then, with r²SCAN, the best at each charge that the defect held. A relaxation stops, often at its first step in the second functional, once it is predicted to gain under 4 meV more in the first or 8 meV in the second, and that gain is counted. One that runs out of steps may have up to 50 meV left. The size correction (after Kumagai and Oba) uses a static permittivity of 29 to 53 by axis.", "Only its likeliest places were calculated, so a lower one may have been missed. Only the nearest neighbours are listed, so longer bonds may be left out.", "The remaining notes are on the crystal's structure and ground state.", "The gap in r²SCAN is typically 20 to 30% too narrow, by our tests."], "caution": "Some of these results are doubtful; see the notes after them.", "values": {"host_band_gap_eV": 5.66, "stable_charges": [1, -1], "transition_levels": [{"charges": "+1/-1", "above_valence_band_eV": 4.33, "below_conduction_band_eV": 1.33}]}, "structure": {"cell": {"a": 5.771, "b": 8.013, "c": 5.579}, "sites": [["Ca", "4c", 0.0516, 0.25, 0.4862], ["Zr", "4a", 0, 0, 0], ["O", "4c", 0.4583, 0.25, 0.6078], ["O", "8d", 0.2002, 0.5573, 0.6975]], "relaxed_in": "r²SCAN", "starting_structure": "a measured one from the Crystallography Open Database"}, "ground_state": {"method": "r²SCAN", "program": "our DFT code", "energy_above_hull_meV_per_atom": 0, "magnetic_order": "none"}, "notes_on_the_results": {"notes": ["VASP then relaxed the perfect cell and four of the defect's structures in HSE06, on the same lattice. The perfect cell's atoms moved by up to 0.01 Å, which gained 0.03 eV, and the defect's structures were given the same moves beforehand. The valence-band top is the perfect cell's highest level, moved by r²SCAN's step from its k-point to the true top. The gap of 5.66 eV is HSE06's by our DFT code on r²SCAN's structure, plus the 0.02 eV by which relaxing widened it at the cell's k-point.", "With r²SCAN, VASP also relaxed the states that are stable or nearly so in a larger supercell, of 200 atoms whose images lie 14.9 Å apart, and corrected them likewise. That changed their energies by 0.00 eV at +1, 0.00 eV at 0 and +0.03 eV at −1. HSE06 wasn't run in that cell, and its energies at those charges are given the same changes.", "As the Fermi level rises through the gap, the defect's charge goes from +1 to −1. (+1/−1) lies 4.33 eV above the valence-band top and 1.33 eV below the conduction-band bottom. It takes more than one electron at once (negative U), and there the charge 0 lies 1.32 eV higher by a hydrogen-like estimate.", "Counting from the valence-band top, the study from r²SCAN's energies, in HSE06's gap of 5.64 eV on r²SCAN's structure, has (+1/−1) at 4.22 eV.", "At a charge of +1, it has 1 O at 0.99 Å. At a charge of −1, it has 2 Zr at 2.08 Å, 1 Ca at 2.12 Å and 3 O at 2.16 to 2.27 Å.", "The defect's own relaxation in HSE06 gained 0.01 eV at +1, 0.08 eV at 0 and 0.01 eV at −1.", "From H₂ gas at 1000 K and 1 bar, whatever else that would form, H⁺ costs −2.22 eV with the Fermi level at the valence-band top.", "HSE06 often makes so wide a gap too narrow, by a few tenths of an eV or, in the widest, by over 2 eV, so levels may lie further from one edge or both than is given, and one just inside the true gap may be missed.", "The remaining notes are on the crystal's structure and ground state.", "Learned potentials relaxed some other structures of this formula and put them higher, and DFT didn't calculate them, so one may still be lower."]}, "run_times": {"this_property": ["Our DFT code, r²SCAN single point (20 atoms, 36 k-points): 9 s on 4 vCPUs (Intel Xeon 6975P-C).", "Our DFT code, HSE06 single point with band energies (20 atoms, 24 k-points, bands at 5 k-points): 79 s on 16 vCPUs (Intel Xeon).", "Our DFT code, r²SCAN single point with band energies (20 atoms, 90 k-points, bands at 4 k-points): 9 s on 4 vCPUs (AMD EPYC 9R45).", "Our DFT code, r²SCAN DFPT Γ-point phonons, permittivity and Born charges with their ground state (20 atoms, 36 k-points, further k-points of its own for the field's response): 32 s on 16 vCPUs (AMD EPYC).", "pydefect, finite-size charge corrections, 27 runs: 2 to 4 s each on 4 vCPUs, summing to 73 s.", "Its runs, timed or not, include those on the perfect crystal, and the semilocal search for the defect's structures."]}}